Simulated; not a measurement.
{"step": "N2H4* + F* → NH2NH* + HF*", "face": "Ru(0001)", "about": "Part of a network of reactions for the thermal atomic layer deposition of Ru on itself. The slab was cut from the crystal at rev-vdW-DF2's lattice (a = 2.711, c = 4.276 Å), and is 6.4 Å thick, with its lowest 50% of atoms held. In rev-vdW-DF2's tests of this slab with Cl, CO and an adatom, a finer k-mesh than the energies' moved an energy of adsorption by up to 0.01 eV (0.5%), a wider cell (where the site was the same) by 0.01 eV (0.6%), and more held layers by 0.07 eV (3.3%), where the percentages are of those energies' mean size.", "method": "Plane-wave PAW DFT in our DFT code. rev-vdW-DF2 made the structures and vibrations, from starts that learned potentials proposed, and r²SCAN+rVV10, optB88-vdW and RPBE are single points on those structures. optB88-vdW is close kin to rev-vdW-DF2, so their agreement shows little, and RPBE has no dispersion, so it binds large fragments too weakly. A star marks what is adsorbed. Each fragment is alone in its cell on a clean face, where a film that grows is crowded and rough. Energies are electronic, with no zero-point energy unless they say so. The slab is Ru64, with its lowest 32 atoms held, in a cell of 1.02 nm² by 22.5 Å, with a dipole correction. Its k-mesh is 2×2 shifted for structures and 3×3 shifted for energies, which are extrapolated from a Gaussian smearing of 0.2 eV. Each energy had a search for lower electronic states. rev-vdW-DF2's also tested for a magnet, and the other methods have spin only where it found one. Wavenumbers are with the slab held still, so by the reduced mass the stretch of a bond to one of its atoms is too low, by up to about half where that atom is much the lighter. Reactants and products are each at their lowest found, and apart, from runs that aren't among those timed here. Atoms count as bonded within 1.22 times the sum of their covalent radii plus 0.1 Å, and hollows of different stacking aren't told apart.", "search": "The learned potential PET-MAD began 18 scans and 40 guesses with the bonds half made, and refined the lowest, which it also tried at 24 other places. Another learned potential climbed from 32 copies of the lowest tops. DFT tried 3 of the lowest paths, and a lower one may exist. Moves between sites and conformers are taken to be faster than the step. One calculator jumped between all these structures, which is the likely cause of any warning on its trajectory's energy.", "known_errors": ["Against 15 barriers of small molecules on Ru, Rh, Ir and NiAl, derived from measurements (three are those of functionals that match molecular beams, one of them RPBE), the mean absolute error was 0.41 eV (46% of the mean size) in rev-vdW-DF2, 0.50 (55%) in r²SCAN+rVV10, 0.35 (39%) in optB88-vdW and 0.16 (18%) in RPBE. On average rev-vdW-DF2 put the 7 from the gas 0.56 eV (77%) too low, the 5 splittings on the surface 0.29 eV (31%) too low and the 3 recombinations 0.28 eV (22%) too high. In rev-vdW-DF2, 29 differences between them of over 0.2 eV (0.87 on average) were 58% off, and 86% had the right sign. So rev-vdW-DF2 missed our pass mark (0.2 eV and 25%, with differences under 50% off and 85% right in sign). RPBE met it. Trends between faces are barely tested. No measured case had a halogen, a precursor or a large ligand, or was on Mo or a silicide.", "A random 162 steps were searched again on PET-MAD alone, about three times as hard and from another seed. In rev-vdW-DF2 its top was over 0.1 eV lower (about 14% of a typical barrier) in 24, and that much higher in 11. Only 10 of the lower ones were converged saddles that lead to the products, and those were at most 0.5 eV lower.", "As a test of the program alone, VASP made r²SCAN+rVV10 single points on the same structures for 1099 steps of smaller fragments without spin. Its barriers differed from our DFT code's by a mean 0.004 eV (0.6% of their mean size), and by at most 0.03."], "outcome": "The top is a saddle that was converged on DFT's forces, with a negative curvature along its mode. DFT relaxations from its two sides gave the structures before and after it. Those could stop at 0.05 eV/Å, so either may be a shelf and no true minimum.", "top_above_the_reactants_eV": {"rev-vdW-DF2": 0.41, "r²SCAN+rVV10": 0.55, "optB88-vdW": 0.41, "RPBE": 0.19, "range": "0.36 eV, 92% of their mean size (0.14 eV without RPBE)"}, "reaction_energy_eV": {"rev-vdW-DF2": 0.05, "r²SCAN+rVV10": 0.14, "optB88-vdW": 0.1, "RPBE": -0.04, "range": "0.18 eV, of values near zero (0.09 eV without RPBE)", "signs": "differ, but only by RPBE's"}, "rates": {"about": "By transition-state theory, at kT/h over the highest in free energy of the top and the two sides, with no tunnelling, diffusion or count of equivalent paths. Where two fragments meet, a constant is per site, and is to be multiplied by both coverages. The adsorbate's atoms vibrate harmonically on a rigid slab, with imaginary modes and those under 50 cm⁻¹ raised to that, which understates the entropy of what is loosely bound.", "°C": [200, 300, 400], "forward": {"rev-vdW-DF2_zero_point_change_to_the_top_eV": -0.07, "rev-vdW-DF2_prefactor_over_the_top_at_300_°C_per_s": "1.3e+13", "log10_rate_constant_per_s": {"rev-vdW-DF2": [9.5, 10.2, 10.6], "r²SCAN+rVV10": [7.9, 8.9, 9.5], "optB88-vdW": [9.4, 10.1, 10.6], "RPBE": [11.8, 12.0, 12.2], "range": [3.9, 3.1, 2.7], "range_without_RPBE": [1.6, 1.3, 1.1]}}, "backward": {"rev-vdW-DF2_zero_point_change_to_the_top_eV": 0.01, "rev-vdW-DF2_prefactor_over_the_top_at_300_°C_per_s": "3.3e+12", "log10_rate_constant_per_s": {"rev-vdW-DF2": [8.7, 9.3, 9.8], "r²SCAN+rVV10": [8.0, 8.8, 9.3], "optB88-vdW": [9.1, 9.7, 10.1], "RPBE": [9.9, 10.4, 10.7], "range": [1.9, 1.6, 1.4], "range_without_RPBE": [1.1, 0.9, 0.8]}}}, "in_rev-vdW-DF2": {"apart": {"N2H4*": "N to 1 Ru (×2)", "F*": "F to 3 Ru", "HF*": "no bond to the slab", "NH2NH*": "N to 2 Ru; N to 1 Ru"}, "along_the_path": {"before": {"eV_against_the_top_on_the_structures_mesh": -0.85, "parting_N1–H2_Å": 1.03, "forming_H2–F7_Å": 1.91, "bonded": "N to 1 Ru (×2); F to 1 Ru"}, "top": {"eV_against_the_top_on_the_structures_mesh": 0.0, "parting_N1–H2_Å": 1.68, "forming_H2–F7_Å": 0.98, "bonded": "N to 1 Ru (×2)"}, "after": {"eV_against_the_top_on_the_structures_mesh": -0.58, "parting_N1–H2_Å": 3.05, "forming_H2–F7_Å": 0.97, "bonded": "N to 2 Ru; N to 1 Ru"}}, "at_the_top": {"bonds_to_the_slab_Å": {"N1–Ru(s)": [2.08], "N4–Ru(s)": [2.16]}, "own_bonds_Å": {"N1–H3": 1.03, "N1–N4": 1.46, "N4–H5": 1.03, "N4–H6": 1.03, "H2–F7": 0.98}, "bader_charge_e": -0.35, "bader_charges_e": {"N1": -0.73, "H2": 0.67, "H3": 0.37, "N4": -0.69, "H5": 0.39, "H6": 0.4, "F7": -0.75}, "work_function_eV": {"clean": 5.3, "with_it": 4.92}, "d_band_centre_of_the_bonded_atoms_when_clean_eV": -1.46, "largest_move_of_a_slab_atom_Å": 0.08, "wavenumbers_cm-1": "128i 36 46 175 184 216 348 391 495 598 834 878 928 1082 1174 1326 1557 2976 3271 3343 3371", "structure_Å": "N1 0.00 0.00 1.95; H2 0.84 -1.22 2.74; H3 -0.84 0.24 2.49; N4 1.01 1.04 2.09; H5 0.64 1.87 2.58; H6 1.80 0.66 2.63; F7 1.58 -1.63 3.22; Ru(s) 0.05 -0.87 0.06; Ru(s) 1.44 1.44 0.02"}}, "notes_on_the_results": {"doubts": ["The minimum just after the top lies 0.23 eV below the products apart, so the way back from there is that much higher.", "The minimum just before the top, with the reactants side by side, lies 0.45 eV below them apart, so the barrier from there is that much higher."]}, "run_times": ["a search for a fragment's poses with the learned potential PET-MAD (70 atoms): 143 s on 16 vCPUs (AMD EPYC).", "a search for a step's saddles with the learned potential PET-MAD (71 atoms): 1,399 s on 16 vCPUs (AMD EPYC).", "rev-vdW-DF2 search for a saddle and its ends in our DFT code, with the learned potential PET-MAD choosing the steps, 2 runs (71 atoms): 547 to 1,040 s each on 16 vCPUs (AMD EPYC).", "rev-vdW-DF2 relaxation of a slab in our DFT code (64 atoms): 29 s on 16 vCPUs (AMD EPYC).", "rev-vdW-DF2 single point on a slab in our DFT code, with a search for lower electronic states, 3 runs (64 to 71 atoms): 16 to 380 s each on 16 vCPUs (AMD EPYC).", "r²SCAN+rVV10 single point on a slab in our DFT code, with a search for lower electronic states, 2 runs (64 to 71 atoms): 130 to 214 s each on 16 vCPUs (AMD EPYC).", "optB88-vdW single point on a slab in our DFT code, with a search for lower electronic states, 2 runs (64 to 71 atoms): 32 to 63 s each on 16 vCPUs (AMD EPYC).", "RPBE single point on a slab in our DFT code, with a search for lower electronic states, 2 runs (64 to 71 atoms): 24 to 46 s each on 16 vCPUs (AMD EPYC).", "searches for saddles and their ends with a learned potential, and not DFT (71 atoms): 17 s on one shared H100.", "rev-vdW-DF2 force constants of an adsorbate by finite differences in our DFT code, 2 runs (71 atoms): 246 to 394 s each on 16 vCPUs (AMD EPYC)."]}